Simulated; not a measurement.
{"formula": "Tl3Y2BiS6", "space_group": "C2/m", "property": "effective masses", "method": {"name": "r²SCAN+rVV10 without spin–orbit coupling or phonons, as the bare bands' conductivity masses, averaged over each edge's carriers at 300 K", "program": "The DFT code and BoltzTraP2 26.3.1", "known_error": "Without spin–orbit coupling, masses in compounds of Tl, Pb, Bi, Po or At can be far off, and in our tests on two lead chalcogenides were about four times the measured ones or more."}, "notes": ["A carrier's mass is the harmonic mean over directions.", "The distance to the next band is the least at one k-point, among the states within 0.1 eV of the edge.", "Spin–orbit coupling on its heavy atoms can change the masses markedly.", "Coordinates of k are in the reciprocal axes of the conventional cell.", "The remaining notes are on the crystal's structure and ground state.", "Without spin–orbit coupling, the gap in r²SCAN+rVV10 of a compound of Pb, Bi or Po can be far wider than the real one, as it is in PbTe and Bi₂Te₃.", "With spin–orbit coupling a gap in r²SCAN+rVV10 is usually too narrow, so it needn't be nearer the real one than the gap without."], "structure": {"cell": {"a": 6.983, "b": 12.097, "c": 7.778, "beta": 107.41}, "sites": [["Tl", "2a", 0, 0, 0], ["Tl", "4g", 0, 0.3342, 0], ["Y", "4h", 0, 0.1667, 0.5], ["Bi", "2d", 0, 0.5, 0.5], ["S", "4i", 0.2264, 0, 0.7031], ["S", "8j", 0.2386, 0.3293, 0.7036]], "relaxed_in": "r²SCAN+rVV10", "starting_structure": "a calculated one from the Alexandria database"}, "values": {"electron_mass_mₑ": 0.31, "electron_masses_by_direction_mₑ": {"at 2° from [10−1]": 0.21, "across that direction": 0.4}, "electron_density_of_states_mass_mₑ": 0.47, "effective_density_of_conduction_states_at_300_K_per_cm3": 8e+18, "conduction_bottom_at": "zone-boundary point k = (0, 1, 0)", "distance_to_the_next_conduction_band_eV": 0.94, "hole_mass_mₑ": 0.45, "hole_masses_by_direction_mₑ": {"at 3° from the normal to the ab plane": 0.29, "at 3° from a": 0.62, "along b": 0.64}, "hole_density_of_states_mass_mₑ": 0.47, "effective_density_of_valence_states_at_300_K_per_cm3": 8.2e+18, "valence_top_at": "zone-boundary point k = (0, 0, 0.5)", "distance_to_the_next_valence_band_eV": 0.96}, "ground_state": {"method": "r²SCAN+rVV10", "program": "dft", "energy_above_hull_meV_per_atom": 0, "magnetic_order": "none"}, "run_times": {"this_property": ["r²SCAN+rVV10 single point with band energies, 6 runs (12 atoms, 30 k-points): from 9 s (bands at 55 k-points) to 20 s (bands at 320 k-points) on 16 vCPUs (AMD EPYC), summing to 83 s.", "BoltzTraP2, band interpolation and Boltzmann transport (12 atoms, 2 bands, 699 irreducible k-points): 32 s on 4 vCPUs (AMD EPYC).", "Together these used 24 vCPU-minutes."]}}